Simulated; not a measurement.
{"formula": "MgSiO3", "space_group": "R-3", "property": "band gap under pressure", "method": {"name": "r²SCAN, from cells of slightly less and more volume with the shape and atoms relaxed, at 0 K", "program": "dft", "known_error": "In our tests of r²SCAN on nine mostly stiff crystals without moments, the gap's dE/d ln V was on average 1.0 eV from the measured one and its dE/dP 7 meV per GPa, though a soft crystal's error per GPa can be many times that."}, "notes": ["The remaining notes are on the crystal's structure and ground state.", "The gap in r²SCAN is typically 20 to 30% too narrow, by our tests."], "structure": {"cell": {"a": 4.731, "c": 13.562}, "sites": [["Mg", "6c", 0, 0, 0.1404], ["Si", "6c", 0, 0, 0.3422], ["O", "18f", 0.0113, 0.3807, 0.9264]], "relaxed_in": "r²SCAN", "starting_structure": "a calculated one from the Materials Project"}, "values": {"gap_slope_with_pressure_meV_per_GPa": 61.2, "gap_slope_with_log_volume_eV": -12.8, "least_direct_gap_slope_with_log_volume_eV": -12.1, "hydrostatic_bulk_modulus_GPa": 210}, "measured": ["Measured: bulk modulus 212 GPa (ilmenite structure, 298 K, adiabatic).", "Measured: bulk modulus 212 GPa (ilmenite, adiabatic).", "Measured: bulk modulus 210 GPa (ilmenite, 298 K, adiabatic)."], "ground_state": {"method": "r²SCAN", "program": "dft", "energy_above_hull_meV_per_atom": 109, "band_gap_eV": 7.1, "magnetic_order": "none"}, "notes_on_the_results": {"notes": ["With 2% less and more volume (steps of 0.02 in ln V), and the shape and atoms relaxed, the pressure changes by +4.38 and −4.01 GPa, which is a bulk modulus of 210 GPa. Each 1% of volume changes a by 0.28% and c by 0.43%.", "The r²SCAN gap changes by +258 meV when squeezed and by −256 meV when stretched, so dE/d ln V is −12.84 eV and dE/dP is 61.2 meV per GPa.", "The least direct gap changes by +243 meV when squeezed and by −241 meV when stretched, so its dE/d ln V is −12.11 eV and its dE/dP is 57.7 meV per GPa.", "The remaining notes are on the crystal's structure and ground state.", "The crystal lies 109 meV per atom above another structure of this formula, a measured one (COD 1548551) in space group P2_1/c."]}, "run_times": {"this_property": ["r²SCAN relaxation in a fixed cell, 5 runs (10 atoms, 448 k-points): from 5 s (1 step) to 8 s (4 steps) on 16 vCPUs (AMD EPYC), summing to 32 s.", "r²SCAN single point with band energies, 3 runs (10 atoms, 100 k-points, bands at 42 k-points): 6 to 7 s each on 4 vCPUs (AMD EPYC), summing to 20 s.", "Together these used 9.9 vCPU-minutes."]}}